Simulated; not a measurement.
{"formula": "Ti3Cu3O", "space_group": "Fd-3m", "property": "vacancy", "of": {"defect": "Ti vacancy", "charge": 0}, "method": {"name": "r²SCAN supercell, relaxed in a fixed cell", "program": "dft", "known_error": "In 25 pure metals the vacancy's energy was 0.3 eV from the measured one on average and up to 1.1 eV off; no alloy or metallic compound was checked, and of magnetic compounds only two oxides, whose O vacancies were 0.3 and 0.9 eV too high."}, "notes": ["It is in a ferromagnetic supercell of 112 atoms that repeats every 11.2 Å.", "In the compound the chemical potential of Ti is at most its element's, and wherever it is lower, the vacancy costs less by as much.", "The remaining notes are on the crystal's structure and ground state.", "r²SCAN binds monovalent Cu in oxides too weakly against divalent Cu and the metal, by about 0.1 eV for each Cu atom in our test against measurement. So it makes Cu₂O unstable against CuO and Cu, though the real one is stable."], "caution": "The crystal's structure or ground state is in some doubt; see the notes after the results.", "values": {"formation_energy_with_its_atom_put_in_its_element_eV": 2.0, "the_same_with_no_atom_moved_eV": 2.27, "element_as": "ω-Ti (space group P6/mmm, lower in r²SCAN than its usual form)", "change_of_net_moment_muB": -2.6}, "structure": {"origin_choice": 2, "cell": {"a": 11.167}, "sites": [["Ti", "48f", 0.4389, 0.125, 0.125], ["Cu", "16c", 0, 0, 0], ["Cu", "32e", 0.2087, 0.2087, 0.2087], ["O", "16d", 0.5, 0.5, 0.5]], "relaxed_in": "r²SCAN", "starting_structure": "a measured one from the Crystallography Open Database"}, "ground_state": {"method": "r²SCAN", "program": "dft", "energy_above_hull_meV_per_atom": 5, "magnetic_order": "ferromagnetic"}, "notes_on_the_results": {"notes": ["Relaxing moves the nearest atoms: 2 O by 0.08 Å outwards.", "A learned potential (PET-OMat) gave DFT its first guess, and found no other low minimum by pushing the atoms around this vacancy.", "The remaining notes are on the crystal's structure and ground state.", "DFT often gives a metal weak moments that the real one lacks, so this one's may not be real."]}, "run_times": {"this_property": ["Choice of a supercell: 1 s on 16 vCPUs (Intel Xeon).", "The learned potential PET-OMat, relaxations of a supercell with a vacancy (111 atoms, 1 defect position): 61 s on 16 vCPUs (Intel Xeon).", "r²SCAN relaxation in a fixed cell, 2 runs (3×3×3 k-mesh, spin-polarised, 4 steps): 8.5 min (112 atoms) and 10 min (111 atoms) on 16 vCPUs (AMD EPYC).", "r²SCAN single point, 3 runs (spin-polarised): from 22 s (28 atoms, 108 k-points) to 6.6 min (111 atoms, 3×3×3 k-mesh) on 16 vCPUs (AMD EPYC), summing to 7.3 min.", "r²SCAN single point (111 atoms, 108 k-points, spin-polarised): 8.2 min on 32 vCPUs (AMD EPYC).", "Together these used 12 vCPU-hours.", "Its runs, timed or not, include those on the perfect crystal, but not any shared ones behind its element's energy."]}}